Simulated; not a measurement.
{"material": "MoAl₅ on 4H-SiC(0001)", "family": "contacts to silicon carbide", "design": {"semiconductor": "4H-SiC", "face": "(0001)", "contact": "MoAl5"}, "name": "MoAl₅ on 4H-SiC(0001)", "semiconductor": "4H-SiC", "semiconductor_face": "(0001)", "contact": "MoAl5", "contact_structure": "relaxed from COD 1522874", "contact_space_group": "P6_322", "spin": "none, so any magnetic order is left out", "terminating_element": null, "segregated_element": null, "method": "Periodic cells of alternating semiconductor and contact, each with two interfaces and its own orientation of the contact, which takes the strain. The learned potential PET-MAD chose each cell's endings and arrangement. Our DFT code then relaxed all but the semiconductor's middle in r²SCAN (PAW, 480 eV). A barrier joins r²SCAN's Fermi level to the bulk's HSE06 band edges through the electrostatic potential in that middle, with spin–orbit coupling in the valence edge. It is the named face's, and the interface energy is the mean of that face's and the opposite one's. The interface energy is against the bulk semiconductor and the strained contact, whose strain energy is the learned potential's, at the chemical potentials given, which are in the middle of any range that is left free, and against the pure element for any added atoms. That with no reservoir has each cell at the potentials that favour it least, of those that the two crystals allow. A relaxation has settled once its forces are under 0.12 eV/Å and the next step promises under 0.03 eV, or once they are under 0.35 eV/Å and two steps have gained under 0.03 eV.", "check_against_measurements": {"summary": "This method failed its comparison with measurements on such contacts. Against 8 published barriers of cleanly laid or reacted contacts on bare 6H-SiC, it was 0.39 eV off (root mean square), and 0.18 eV too high on average. Seven more, on oxygen-covered 3C-SiC, were 0.71 eV too low. Over all 15, the difference between two contacts was 0.51 eV off, which is worse than the 0.41 eV of predicting none, and had the right sign in only 12 of 23 pairs that differ by 0.2 eV or more. Most compounds, and interface energies, are unchecked. The calculated gaps are 0.11 to 0.14 eV under the measured ones in Hara's thesis (Kyoto University). So these values are this method's, and aren't known to be a real contact's.", "properties": {}}, "notes": ["on this polar face the barrier is rough, as the potential's slope in the semiconductor's middle is followed in a straight line to the face", "every interface is clean and at 0 K; the search lets the outer 3 to 4 Å of each crystal mix, which for a reactive metal can take up most or all of the contact, as that may be only 11 Å thick", "the search is short and can miss the lowest arrangement, and the barriers have no image lowering or band bending", "the k-mesh is shifted to leave out the zone's centre, so states at a band's very edge aren't sampled; a negative barrier means that the Fermi level lies in the band, and its size is rough", "VASP supplied the band edges' small steps from the k-mesh to the true extrema, and the spin–orbit shift", "the search could add or remove outer atoms, so the element that meets the contact needn't be the one that usually ends this face"], "electron_barrier_eV": 1.49, "hole_barrier_eV": 1.65, "hse06_band_gap_eV": 3.14, "interface_energy_J_per_m2": 1.71, "interface_energy_with_no_reservoir_J_per_m2": 1.84, "values_are": "means over the cells", "cells_without_a_result": 0, "barrier_standard_error_eV": 0.19, "barrier_standard_error_is": "from the 0.27 eV by which such a contact's cells usually scatter", "chemical_potentials_against_the_elements_eV": {"Si": -0.36, "C": -0.36, "Mo": -0.8, "Al": -0.16}, "cells": [{"contact_face": "(0001)", "contact_strains_percent": [-3.6, -3.6], "area_angstrom2": 57.4, "formula": "C64Al52Mo9Si63", "electron_barrier_eV": 1.33, "hole_barrier_eV": 1.8, "interface_energy_J_per_m2": 1.69, "rough_electron_barrier_at_the_opposite_face_eV": 2.09, "k_mesh": [4, 4, 1], "largest_force_eV_per_angstrom": 0.063, "relaxation_settled": true, "thickest_mixed_layer_angstrom": 0.0, "contact_atoms": 61, "contact_atoms_over_3.6_angstrom_from_the_semiconductors": 44, "structure_from_the_learned_potential": {"lattice_angstrom": [[-1.538, -7.991, 0.0], [6.152, -5.327, 0.0], [1.887, -6.092, 38.711]], "species": ["Al", "Mo", "Mo", "Al", "Al", "Mo", "Al", "Al", "Al", "Al", "Al", "Al", "Al", "Al", "Al", "Al", "C", "C", "C", "C", "C", "C", "C", "Si", "Si", "Si", "Si", "Si", "Si", "Si", "C", "C", "C", "C", "C", "C", "C", "Si", "Si", "Si", "Si", "Si", "Si", "Si", "C", "C", "C", "C", "C", "C", "C", "Si", "Si", "Si", "Si", "Si", "Si", "Si", "C", "C", "C", "C", "C", "C", "C", "Si", "Si", "Si", "Si", "Si", "Si", "Si", "C", "C", "C", "C", "C", "C", "C", "Si", "Si", "Si", "Si", "Si", "Si", "Si", "C", "C", "C", "C", "C", "C", "C", "Si", "Si", "Si", "Si", "Si", "Si", "Si", "C", "C", "C", "C", "C", "C", "C", "Si", "Si", "Si", "Si", "Si", "Si", "Si", "C", "C", "C", "C", "C", "C", "C", "Si", "Si", "Si", "Si", "Si", "Si", "Si", "C", "C", "C", "C", "C", "C", "C", "Si", "Si", "Si", "Si", "Si", "Si", "Si", "C", "Al", "Al", "Al", "Al", "Al", "Al", "Al", "Al", "Al", "Al", "Al", "Al", "Al", "Al", "Mo", "Mo", "Mo", "Al", "Al", "Al", "Al", "Al", "Al", "Al", "Al", "Al", "Al", "Al", "Al", "Al", "Al", "Al", "Al", "Mo", "Mo", "Mo", "Al", "Al", "Al", "Al", "Al", "Al", "Al", "Al", "Al"], "cartesian_positions_angstrom": [[2.643, -10.82, -14.707], [-1.366, -7.106, -14.634], [1.71, -3.768, -14.595], [1.234, -6.372, -14.515], [3.871, -5.468, -14.542], [3.208, -8.159, -14.498], [-0.887, -4.48, -14.488], [-0.291, -1.873, -14.442], [0.644, -9.045, -14.423], [3.514, -10.376, -12.395], [0.016, -5.546, -12.363], [2.634, -5.257, -12.37], [1.4, -2.572, -12.344], [0.027, -0.207, -12.342], [1.611, -7.942, -12.32], [4.616, -7.861, -12.311], [3.09, -10.644, -10.436], [3.064, -5.329, -10.41], [0.002, -5.34, -10.378], [1.537, -2.669, -10.375], [4.608, -13.318, -10.37], [4.6, -7.995, -10.346], [1.537, -7.999, -10.34], [3.085, -3.544, -9.824], [4.603, -6.209, -9.786], [-0.003, -3.56, -9.781], [4.612, -11.547, -9.781], [-0.005, -8.885, -9.768], [3.072, -8.884, -9.758], [1.534, -6.222, -9.757], [3.084, -3.552, -7.906], [4.612, -11.544, -7.881], [0.001, -3.557, -7.879], [4.604, -6.214, -7.883], [-0.005, -8.882, -7.871], [1.54, -6.216, -7.867], [3.075, -8.888, -7.866], [1.544, -4.436, -7.254], [4.612, -4.44, -7.253], [-0.006, -1.778, -7.251], [1.535, -9.773, -7.25], [-0.001, -7.106, -7.246], [4.617, -9.772, -7.245], [3.076, -7.108, -7.243], [1.541, -4.438, -5.352], [-0.003, -1.776, -5.35], [4.613, -4.44, -5.352], [1.537, -9.77, -5.35], [-0.001, -7.103, -5.347], [4.615, -9.769, -5.346], [3.076, -7.105, -5.346], [3.076, -3.553, -4.726], [-0.001, -8.881, -4.728], [4.612, -11.544, -4.727], [3.075, -8.882, -4.727], [1.538, -6.215, -4.728], [0.001, -3.552, -4.728], [4.613, -6.216, -4.727], [3.076, -3.552, -2.836], [0.0, -8.879, -2.836], [4.614, -11.543, -2.836], [3.076, -8.879, -2.836], [1.538, -6.215, -2.836], [0.0, -3.552, -2.836], [4.614, -6.215, -2.836], [3.076, -10.655, -2.205], [1.538, -7.991, -2.205], [0.0, -5.327, -2.205], [4.614, -7.991, -2.205], [3.076, -5.327, -2.205], [1.538, -2.664, -2.205], [0.0, 0.0, -2.205], [3.076, -10.655, -0.312], [1.538, -7.991, -0.312], [0.0, -5.327, -0.312], [4.614, -7.991, -0.312], [3.076, -5.327, -0.312], [1.538, -2.664, -0.312], [0.0, 0.0, -0.312], [3.076, -3.552, 0.312], [0.0, -8.879, 0.312], [4.614, -11.543, 0.312], [3.076, -8.879, 0.312], [1.538, -6.215, 0.312], [0.0, -3.552, 0.312], [4.614, -6.215, 0.312], [3.076, -3.552, 2.199], [0.0, -8.879, 2.199], [4.614, -11.543, 2.199], [3.076, -8.879, 2.199], [1.538, -6.215, 2.199], [0.0, -3.552, 2.199], [4.614, -6.215, 2.199], [1.538, -4.44, 2.83], [0.0, -1.776, 2.83], [4.614, -4.44, 2.83], [1.538, -9.767, 2.83], [0.0, -7.103, 2.83], [4.614, -9.767, 2.83], [3.076, -7.103, 2.83], [1.538, -4.439, 4.73], [0.002, -1.775, 4.73], [4.615, -4.438, 4.727], [1.538, -9.766, 4.728], [0.0, -7.102, 4.728], [4.615, -9.764, 4.73], [3.076, -7.102, 4.728], [3.076, -3.551, 5.346], [0.002, -8.877, 5.349], [4.615, -11.54, 5.346], [3.075, -8.877, 5.349], [1.538, -6.216, 5.349], [0.001, -3.55, 5.357], [4.615, -6.215, 5.346], [4.614, -11.538, 7.239], [4.617, -6.214, 7.238], [3.075, -3.55, 7.238], [1.542, -6.217, 7.245], [0.003, -8.872, 7.245], [3.072, -8.876, 7.246], [0.001, -3.55, 7.261], [3.081, -5.327, 7.859], [-1.537, -7.984, 7.861], [3.073, -10.654, 7.861], [1.546, -2.654, 7.873], [4.604, -7.987, 7.872], [0.004, -5.336, 7.873], [1.539, -7.989, 7.88], [3.091, -5.337, 9.759], [4.616, -13.297, 9.761], [3.057, -10.659, 9.761], [1.543, -2.651, 9.784], [0.006, -5.338, 9.784], [4.602, -7.989, 9.784], [1.538, -7.989, 9.802], [0.001, -3.552, 10.366], [4.636, -6.211, 10.398], [3.065, -3.57, 10.401], [4.598, -11.521, 10.403], [-0.014, -8.86, 10.425], [1.56, -6.21, 10.425], [3.068, -8.896, 10.426], [0.006, -3.557, 12.158], [2.524, -6.794, 12.895], [0.016, -7.753, 12.896], [2.097, -9.445, 12.899], [5.097, -5.926, 12.95], [3.1, -4.111, 12.95], [4.132, -11.287, 12.955], [0.613, -5.154, 13.005], [4.472, -8.61, 13.007], [1.085, -2.236, 13.011], [1.542, -7.995, 15.118], [4.094, -7.109, 15.165], [2.574, -2.656, 15.166], [-0.497, -6.229, 15.167], [4.617, -4.443, 15.195], [3.606, -9.789, 15.221], [0.497, -0.895, 15.22], [2.064, -5.314, 15.221], [0.004, -3.556, 15.284], [3.066, -8.295, 17.444], [4.611, -12.721, 17.446], [1.547, -3.851, 17.466], [0.518, -9.164, 17.444], [3.602, -5.629, 17.447], [5.126, -10.072, 17.468], [5.638, -7.395, 17.47], [1.037, -6.521, 17.444], [2.558, -10.963, 17.448], [0.513, -0.88, 19.692], [2.07, -5.33, 19.68], [3.582, -9.78, 19.682], [0.004, -3.55, 19.68], [1.543, -7.989, 19.691], [4.619, -4.444, 19.7], [4.1, -7.108, 19.688], [-0.506, -6.22, 19.681], [2.56, -2.664, 19.685], [5.116, -5.93, 21.953], [0.531, -5.043, 21.867], [2.052, -9.464, 21.935], [4.588, -8.595, 21.883], [0.018, -7.718, 21.951], [3.11, -4.111, 21.931], [1.029, -2.375, 21.918], [2.575, -6.802, 21.947], [4.129, -11.279, 21.933]]}, "structure_relaxed_in_r2scan": {"lattice_angstrom": [[-1.538, -7.991, 0.0], [6.152, -5.327, 0.0], [1.936, -6.142, 38.742]], "species": ["Al", "Mo", "Mo", "Al", "Al", "Mo", "Al", "Al", "Al", "Al", "Al", "Al", "Al", "Al", "Al", "Al", "C", "C", "C", "C", "C", "C", "C", "Si", "Si", "Si", "Si", "Si", "Si", "Si", "C", "C", "C", "C", "C", "C", "C", "Si", "Si", "Si", "Si", "Si", "Si", "Si", "C", "C", "C", "C", "C", "C", "C", "Si", "Si", "Si", "Si", "Si", "Si", "Si", "C", "C", "C", "C", "C", "C", "C", "Si", "Si", "Si", "Si", "Si", "Si", "Si", "C", "C", "C", "C", "C", "C", "C", "Si", "Si", "Si", "Si", "Si", "Si", "Si", "C", "C", "C", "C", "C", "C", "C", "Si", "Si", "Si", "Si", "Si", "Si", "Si", "C", "C", "C", "C", "C", "C", "C", "Si", "Si", "Si", "Si", "Si", "Si", "Si", "C", "C", "C", "C", "C", "C", "C", "Si", "Si", "Si", "Si", "Si", "Si", "Si", "C", "C", "C", "C", "C", "C", "C", "Si", "Si", "Si", "Si", "Si", "Si", "Si", "C", "Al", "Al", "Al", "Al", "Al", "Al", "Al", "Al", "Al", "Al", "Al", "Al", "Al", "Al", "Mo", "Mo", "Mo", "Al", "Al", "Al", "Al", "Al", "Al", "Al", "Al", "Al", "Al", "Al", "Al", "Al", "Al", "Al", "Al", "Mo", "Mo", "Mo", "Al", "Al", "Al", "Al", "Al", "Al", "Al", "Al", "Al"], "cartesian_positions_angstrom": [[2.582, -10.725, -14.727], [-1.439, -7.002, -14.561], [1.676, -3.736, -14.572], [1.2, -6.329, -14.542], [3.821, -5.417, -14.584], [3.178, -8.082, -14.484], [-0.933, -4.408, -14.493], [-0.344, -1.799, -14.41], [0.584, -8.997, -14.382], [3.538, -10.554, -12.411], [0.034, -5.487, -12.356], [2.624, -5.251, -12.372], [1.35, -2.569, -12.304], [0.128, -0.188, -12.301], [1.611, -7.914, -12.295], [4.632, -7.937, -12.286], [3.095, -10.657, -10.447], [3.073, -5.336, -10.427], [0.002, -5.335, -10.355], [1.538, -2.67, -10.35], [4.621, -13.326, -10.348], [4.611, -8.001, -10.334], [1.543, -8.003, -10.331], [3.087, -3.553, -9.821], [4.612, -6.216, -9.782], [0.001, -3.556, -9.755], [4.616, -11.555, -9.77], [0.003, -8.889, -9.747], [3.083, -8.894, -9.765], [1.545, -6.225, -9.759], [3.089, -3.556, -7.903], [4.615, -11.545, -7.875], [0.004, -3.559, -7.864], [4.608, -6.217, -7.88], [0.002, -8.884, -7.858], [1.545, -6.217, -7.869], [3.078, -8.895, -7.87], [1.549, -4.439, -7.251], [4.615, -4.443, -7.251], [-0.002, -1.778, -7.246], [1.541, -9.777, -7.247], [0.003, -7.106, -7.244], [4.618, -9.774, -7.239], [3.079, -7.113, -7.247], [1.544, -4.439, -5.351], [-0.002, -1.777, -5.348], [4.614, -4.442, -5.35], [1.54, -9.772, -5.348], [0.002, -7.103, -5.347], [4.616, -9.77, -5.344], [3.077, -7.108, -5.348], [3.078, -3.554, -4.726], [0.001, -8.881, -4.729], [4.614, -11.545, -4.727], [3.077, -8.882, -4.727], [1.54, -6.216, -4.729], [0.002, -3.553, -4.728], [4.614, -6.218, -4.728], [3.076, -3.552, -2.836], [0.0, -8.879, -2.836], [4.614, -11.543, -2.836], [3.076, -8.879, -2.836], [1.538, -6.215, -2.836], [0.0, -3.552, -2.836], [4.614, -6.215, -2.836], [3.076, -10.655, -2.205], [1.538, -7.991, -2.205], [0.0, -5.327, -2.205], [4.614, -7.991, -2.205], [3.076, -5.327, -2.205], [1.538, -2.664, -2.205], [0.0, 0.0, -2.205], [3.076, -10.655, -0.312], [1.538, -7.991, -0.312], [0.0, -5.327, -0.312], [4.614, -7.991, -0.312], [3.076, -5.327, -0.312], [1.538, -2.664, -0.312], [0.0, 0.0, -0.312], [3.076, -3.552, 0.312], [0.0, -8.879, 0.312], [4.614, -11.543, 0.312], [3.076, -8.879, 0.312], [1.538, -6.215, 0.312], [0.0, -3.552, 0.312], [4.614, -6.215, 0.312], [3.076, -3.552, 2.199], [0.0, -8.879, 2.199], [4.614, -11.543, 2.199], [3.076, -8.879, 2.199], [1.538, -6.215, 2.199], [0.0, -3.552, 2.199], [4.614, -6.215, 2.199], [1.538, -4.44, 2.83], [0.0, -1.776, 2.83], [4.614, -4.44, 2.83], [1.538, -9.767, 2.83], [0.0, -7.103, 2.83], [4.614, -9.767, 2.83], [3.076, -7.103, 2.83], [1.536, -4.442, 4.729], [0.002, -1.779, 4.729], [4.614, -4.441, 4.726], [1.539, -9.769, 4.725], [-0.001, -7.105, 4.726], [4.615, -9.766, 4.729], [3.076, -7.104, 4.725], [3.074, -3.554, 5.344], [0.003, -8.881, 5.345], [4.614, -11.542, 5.344], [3.075, -8.879, 5.345], [1.537, -6.219, 5.345], [0.0, -3.554, 5.357], [4.616, -6.218, 5.343], [4.614, -11.542, 7.235], [4.619, -6.221, 7.232], [3.072, -3.558, 7.234], [1.538, -6.222, 7.237], [0.004, -8.881, 7.236], [3.074, -8.88, 7.237], [0.0, -3.556, 7.262], [3.081, -5.338, 7.854], [-1.534, -7.989, 7.854], [3.069, -10.659, 7.856], [1.546, -2.659, 7.875], [4.604, -7.992, 7.874], [0.003, -5.343, 7.876], [1.538, -7.995, 7.868], [3.092, -5.351, 9.743], [4.621, -13.303, 9.744], [3.053, -10.664, 9.748], [1.543, -2.655, 9.785], [0.007, -5.345, 9.788], [4.6, -7.997, 9.784], [1.538, -7.996, 9.779], [-0.001, -3.557, 10.368], [4.645, -6.206, 10.399], [3.07, -3.592, 10.398], [4.586, -11.532, 10.4], [-0.011, -8.852, 10.413], [1.572, -6.226, 10.414], [3.056, -8.907, 10.415], [0.001, -3.561, 12.171], [2.521, -6.786, 12.92], [0.011, -7.741, 12.908], [2.095, -9.433, 12.915], [5.069, -5.926, 12.922], [3.094, -4.092, 12.916], [4.134, -11.288, 12.924], [0.617, -5.144, 13.038], [4.477, -8.604, 13.043], [1.067, -2.225, 13.026], [1.537, -7.988, 15.184], [4.094, -7.099, 15.178], [2.564, -2.655, 15.175], [-0.511, -6.217, 15.175], [4.614, -4.437, 15.194], [3.606, -9.785, 15.287], [0.492, -0.883, 15.275], [2.063, -5.304, 15.284], [0.005, -3.549, 15.321], [3.076, -8.281, 17.465], [4.616, -12.706, 17.465], [1.559, -3.845, 17.497], [0.513, -9.167, 17.461], [3.602, -5.629, 17.466], [5.119, -10.068, 17.49], [5.638, -7.378, 17.495], [1.032, -6.507, 17.468], [2.551, -10.959, 17.469], [0.514, -0.87, 19.728], [2.068, -5.325, 19.728], [3.578, -9.771, 19.715], [0.002, -3.541, 19.707], [1.542, -7.978, 19.716], [4.615, -4.437, 19.714], [4.1, -7.107, 19.72], [-0.508, -6.203, 19.713], [2.56, -2.65, 19.722], [5.124, -5.935, 21.98], [0.536, -5.029, 21.916], [2.058, -9.443, 21.974], [4.573, -8.579, 21.92], [0.006, -7.706, 21.976], [3.105, -4.098, 21.978], [1.04, -2.352, 21.953], [2.569, -6.771, 22.009], [4.133, -11.254, 21.95]]}}, {"contact_face": "(0001)", "contact_strains_percent": [-3.6, -3.6], "area_angstrom2": 57.4, "formula": "C63Al58Mo12Si63", "electron_barrier_eV": 1.64, "hole_barrier_eV": 1.49, "interface_energy_J_per_m2": 1.74, "rough_electron_barrier_at_the_opposite_face_eV": 2.07, "k_mesh": [4, 4, 1], "largest_force_eV_per_angstrom": 0.255, "relaxation_settled": true, "thickest_mixed_layer_angstrom": 0.0, "contact_atoms": 70, "contact_atoms_over_3.6_angstrom_from_the_semiconductors": 54, "structure_from_the_learned_potential": {"lattice_angstrom": [[-1.538, 7.991, 0.0], [-6.152, -5.327, 0.0], [1.818, -0.421, 40.783]], "species": ["Al", "Mo", "Mo", "Al", "Al", "Al", "Mo", "Al", "Al", "Al", "Al", "Al", "Al", "Al", "Al", "Al", "C", "C", "C", "C", "C", "C", "C", "Si", "Si", "Si", "Si", "Si", "Si", "Si", "C", "C", "C", "C", "C", "C", "C", "Si", "Si", "Si", "Si", "Si", "Si", "Si", "C", "C", "C", "C", "C", "C", "C", "Si", "Si", "Si", "Si", "Si", "Si", "Si", "C", "C", "C", "C", "C", "C", "C", "Si", "Si", "Si", "Si", "Si", "Si", "Si", "C", "C", "C", "C", "C", "C", "C", "Si", "Si", "Si", "Si", "Si", "Si", "Si", "C", "C", "C", "C", "C", "C", "C", "Si", "Si", "Si", "Si", "Si", "Si", "Si", "C", "C", "C", "C", "C", "C", "C", "Si", "Si", "Si", "Si", "Si", "Si", "Si", "C", "C", "C", "C", "C", "C", "C", "Si", "Si", "Si", "Si", "Si", "Si", "Si", "C", "C", "C", "C", "C", "C", "C", "Si", "Si", "Si", "Si", "Si", "Si", "Si", "Mo", "Al", "Al", "Al", "Al", "Al", "Al", "Mo", "Mo", "Al", "Al", "Al", "Al", "Al", "Al", "Al", "Al", "Al", "Al", "Al", "Al", "Al", "Al", "Al", "Mo", "Mo", "Mo", "Al", "Al", "Al", "Al", "Al", "Al", "Al", "Al", "Al", "Al", "Al", "Al", "Al", "Al", "Al", "Mo", "Mo", "Mo", "Al", "Al", "Al", "Al", "Al", "Al", "Al", "Al", "Al"], "cartesian_positions_angstrom": [[-4.326, 3.172, -14.708], [-2.23, 4.788, -14.627], [-3.96, 0.483, -14.622], [-1.885, 2.115, -14.615], [-5.871, -1.4, -14.509], [-6.462, 1.374, -14.491], [-5.401, -4.005, -14.475], [-1.351, -0.489, -14.432], [-3.294, -2.211, -14.433], [-4.893, 2.333, -12.417], [-1.205, 2.976, -12.383], [-6.148, -0.011, -12.36], [-3.157, 5.487, -12.346], [-2.993, -0.173, -12.344], [-4.601, -2.694, -12.31], [-0.04, 0.019, -12.3], [-4.629, 2.653, -10.438], [-1.528, 2.668, -10.421], [-6.154, 0.004, -10.37], [-3.078, -0.005, -10.371], [-3.075, 5.323, -10.368], [-4.618, -2.67, -10.344], [-6.154, -5.324, -10.33], [-3.074, 1.778, -9.833], [-4.612, 4.426, -9.798], [-1.54, 4.442, -9.773], [-4.616, -0.888, -9.767], [-6.158, 1.773, -9.762], [-6.156, -3.55, -9.759], [-1.543, -0.892, -9.756], [-3.076, 1.78, -7.91], [-4.615, 4.427, -7.889], [-1.538, 4.437, -7.876], [-4.614, -0.889, -7.87], [-6.148, 1.774, -7.869], [-6.158, -3.549, -7.866], [-1.542, -0.893, -7.864], [-3.077, 3.546, -7.256], [-4.607, 0.889, -7.252], [-1.545, 0.888, -7.251], [-3.078, -1.785, -7.248], [-6.153, 3.55, -7.246], [-1.538, 6.213, -7.243], [-6.153, -1.774, -7.242], [-1.541, 0.888, -5.35], [-3.075, 3.55, -5.354], [-6.151, -1.776, -5.345], [-1.537, 6.214, -5.346], [-3.076, -1.78, -5.348], [-4.61, 0.889, -5.351], [-6.152, 3.551, -5.348], [-6.152, -3.552, -4.728], [-1.538, 4.438, -4.728], [-4.612, -0.888, -4.728], [-6.15, 1.775, -4.729], [-1.539, -0.889, -4.729], [-3.075, 1.776, -4.727], [-4.613, 4.437, -4.728], [-6.152, -3.552, -2.836], [-1.538, 4.44, -2.836], [-4.614, -0.888, -2.836], [-6.152, 1.776, -2.836], [-1.538, -0.888, -2.836], [-3.076, 1.776, -2.836], [-4.614, 4.44, -2.836], [-4.614, -2.664, -2.205], [-6.152, 0.0, -2.205], [-3.076, 0.0, -2.205], [-4.614, 2.664, -2.205], [0.0, 0.0, -2.205], [-1.538, 2.664, -2.205], [-3.076, 5.327, -2.205], [-4.614, -2.664, -0.312], [-6.152, 0.0, -0.312], [-3.076, 0.0, -0.312], [-4.614, 2.664, -0.312], [0.0, 0.0, -0.312], [-1.538, 2.664, -0.312], [-3.076, 5.327, -0.312], [-6.152, -3.552, 0.312], [-1.538, 4.44, 0.312], [-4.614, -0.888, 0.312], [-6.152, 1.776, 0.312], [-1.538, -0.888, 0.312], [-3.076, 1.776, 0.312], [-4.614, 4.44, 0.312], [-6.152, -3.552, 2.199], [-1.538, 4.44, 2.199], [-4.614, -0.888, 2.199], [-6.152, 1.776, 2.199], [-1.538, -0.888, 2.199], [-3.076, 1.776, 2.199], [-4.614, 4.44, 2.199], [-1.538, 0.888, 2.83], [-3.076, 3.552, 2.83], [-6.152, -1.776, 2.83], [-1.538, 6.215, 2.83], [-3.076, -1.776, 2.83], [-4.614, 0.888, 2.83], [-6.152, 3.552, 2.83], [-1.532, 0.889, 4.73], [-3.081, 3.554, 4.724], [-6.154, -1.779, 4.73], [-1.535, 6.21, 4.725], [-3.071, -1.77, 4.724], [-4.613, 0.889, 4.724], [-6.153, 3.558, 4.73], [-6.151, -3.551, 5.37], [-1.544, 4.432, 5.35], [-4.614, -0.889, 5.342], [-6.153, 1.779, 5.343], [-1.527, -0.888, 5.35], [-3.073, 1.778, 5.343], [-4.616, 4.45, 5.35], [-6.151, 1.779, 7.227], [-3.074, 1.777, 7.228], [-4.614, -0.887, 7.227], [-1.515, -0.889, 7.248], [-4.622, 4.461, 7.247], [-1.55, 4.423, 7.247], [-6.151, -3.549, 7.272], [-3.067, -0.002, 7.832], [-6.158, -0.003, 7.832], [-4.614, 2.674, 7.834], [-3.074, 5.328, 7.864], [-4.627, -2.644, 7.909], [-1.547, 2.644, 7.91], [-7.666, 2.669, 7.909], [-6.175, -0.014, 9.704], [-3.05, -0.009, 9.705], [-4.616, 2.693, 9.706], [-4.638, -2.613, 9.828], [-7.636, 2.661, 9.829], [-1.57, 2.621, 9.83], [-3.077, 5.329, 9.816], [-4.634, 4.469, 10.37], [-1.504, -0.884, 10.371], [-1.552, 4.412, 10.371], [-4.616, -0.771, 10.402], [-6.051, 1.721, 10.404], [-3.176, 1.717, 10.405], [-6.153, -3.55, 10.607], [-3.072, 5.333, 12.426], [-2.022, 0.065, 12.728], [-4.129, -1.839, 12.717], [-6.623, -0.924, 12.731], [-2.479, 2.678, 12.718], [-7.215, 1.847, 12.721], [-5.172, 3.55, 12.736], [-4.608, 0.891, 12.769], [-6.143, -3.547, 13.14], [-2.567, -1.481, 14.944], [-3.568, 3.85, 14.95], [-1.536, 5.643, 14.95], [-5.65, 2.101, 14.984], [-5.134, -0.617, 14.985], [-3.037, 1.194, 14.984], [-1.026, 3.003, 15.11], [-0.534, 0.275, 15.114], [-4.566, -3.261, 15.113], [-6.142, -3.542, 17.303], [-3.07, 5.336, 17.218], [-4.605, 0.895, 17.25], [-2.568, 2.668, 17.26], [-4.092, -1.753, 17.263], [-7.159, 1.777, 17.264], [-2.053, -0.002, 17.284], [-5.111, 3.552, 17.286], [-6.66, -0.873, 17.281], [-1.53, 1.488, 19.506], [-4.604, 5.051, 19.506], [-6.137, 0.606, 19.504], [-3.585, -0.286, 19.513], [-6.651, 3.263, 19.514], [-2.047, 4.154, 19.499], [-5.629, -2.059, 19.516], [-2.548, 6.812, 19.504], [-4.091, 2.373, 19.508], [-2.558, 2.676, 21.724], [-4.092, -1.766, 21.766], [-7.165, 1.776, 21.748], [-2.046, 0.003, 21.74], [-5.122, 3.563, 21.755], [-6.645, -0.868, 21.74], [-6.144, -3.552, 21.744], [-3.062, 5.331, 21.751], [-4.606, 0.899, 21.76], [-1.0, 2.977, 23.92], [-2.551, -1.488, 24.003], [-5.662, 2.093, 24.024], [-3.077, 1.204, 23.958], [-4.623, -3.23, 24.013], [-1.519, 5.63, 24.014], [-0.521, 0.279, 23.963], [-3.608, 3.863, 23.977], [-5.078, -0.564, 24.008]]}, "structure_relaxed_in_r2scan": {"lattice_angstrom": [[-1.538, 7.991, 0.0], [-6.152, -5.327, 0.0], [1.822, -0.413, 40.845]], "species": ["Al", "Mo", "Mo", "Al", "Al", "Al", "Mo", "Al", "Al", "Al", "Al", "Al", "Al", "Al", "Al", "Al", "C", "C", "C", "C", "C", "C", "C", "Si", "Si", "Si", "Si", "Si", "Si", "Si", "C", "C", "C", "C", "C", "C", "C", "Si", "Si", "Si", "Si", "Si", "Si", "Si", "C", "C", "C", "C", "C", "C", "C", "Si", "Si", "Si", "Si", "Si", "Si", "Si", "C", "C", "C", "C", "C", "C", "C", "Si", "Si", "Si", "Si", "Si", "Si", "Si", "C", "C", "C", "C", "C", "C", "C", "Si", "Si", "Si", "Si", "Si", "Si", "Si", "C", "C", "C", "C", "C", "C", "C", "Si", "Si", "Si", "Si", "Si", "Si", "Si", "C", "C", "C", "C", "C", "C", "C", "Si", "Si", "Si", "Si", "Si", "Si", "Si", "C", "C", "C", "C", "C", "C", "C", "Si", "Si", "Si", "Si", "Si", "Si", "Si", "C", "C", "C", "C", "C", "C", "C", "Si", "Si", "Si", "Si", "Si", "Si", "Si", "Mo", "Al", "Al", "Al", "Al", "Al", "Al", "Mo", "Mo", "Al", "Al", "Al", "Al", "Al", "Al", "Al", "Al", "Al", "Al", "Al", "Al", "Al", "Al", "Al", "Mo", "Mo", "Mo", "Al", "Al", "Al", "Al", "Al", "Al", "Al", "Al", "Al", "Al", "Al", "Al", "Al", "Al", "Al", "Mo", "Mo", "Mo", "Al", "Al", "Al", "Al", "Al", "Al", "Al", "Al", "Al"], "cartesian_positions_angstrom": [[-4.344, 3.164, -14.704], [-2.206, 4.749, -14.576], [-3.985, 0.496, -14.575], [-1.877, 2.08, -14.59], [-5.87, -1.444, -14.523], [-6.477, 1.371, -14.484], [-5.411, -4.032, -14.493], [-1.357, -0.507, -14.388], [-3.279, -2.238, -14.361], [-4.795, 2.224, -12.41], [-1.313, 3.069, -12.371], [-6.114, -0.042, -12.361], [-3.11, 5.544, -12.304], [-3.015, -0.231, -12.305], [-4.663, -2.694, -12.29], [-0.006, 0.008, -12.274], [-4.618, 2.652, -10.453], [-1.531, 2.672, -10.423], [-6.149, 0.003, -10.353], [-3.075, -0.01, -10.35], [-3.071, 5.329, -10.348], [-4.618, -2.669, -10.337], [-6.15, -5.322, -10.321], [-3.073, 1.774, -9.82], [-4.61, 4.429, -9.797], [-1.541, 4.443, -9.762], [-4.609, -0.893, -9.752], [-6.151, 1.782, -9.764], [-6.157, -3.547, -9.756], [-1.538, -0.888, -9.74], [-3.075, 1.783, -7.903], [-4.615, 4.428, -7.889], [-1.536, 4.439, -7.87], [-4.617, -0.888, -7.862], [-6.145, 1.777, -7.871], [-6.161, -3.547, -7.865], [-1.539, -0.889, -7.855], [-3.078, 3.55, -7.252], [-4.607, 0.892, -7.249], [-1.545, 0.891, -7.245], [-3.076, -1.784, -7.246], [-6.154, 3.553, -7.247], [-1.535, 6.216, -7.242], [-6.154, -1.775, -7.236], [-1.542, 0.89, -5.348], [-3.077, 3.551, -5.352], [-6.152, -1.774, -5.343], [-1.536, 6.216, -5.346], [-3.077, -1.78, -5.349], [-4.61, 0.89, -5.35], [-6.153, 3.553, -5.349], [-6.153, -3.551, -4.726], [-1.539, 4.44, -4.726], [-4.613, -0.888, -4.727], [-6.15, 1.776, -4.727], [-1.539, -0.888, -4.728], [-3.076, 1.777, -4.725], [-4.614, 4.438, -4.726], [-6.152, -3.552, -2.836], [-1.538, 4.44, -2.836], [-4.614, -0.888, -2.836], [-6.152, 1.776, -2.836], [-1.538, -0.888, -2.836], [-3.076, 1.776, -2.836], [-4.614, 4.44, -2.836], [-4.614, -2.664, -2.205], [-6.152, 0.0, -2.205], [-3.076, 0.0, -2.205], [-4.614, 2.664, -2.205], [0.0, 0.0, -2.205], [-1.538, 2.664, -2.205], [-3.076, 5.327, -2.205], [-4.614, -2.664, -0.312], [-6.152, 0.0, -0.312], [-3.076, 0.0, -0.312], [-4.614, 2.664, -0.312], [0.0, 0.0, -0.312], [-1.538, 2.664, -0.312], [-3.076, 5.327, -0.312], [-6.152, -3.552, 0.312], [-1.538, 4.44, 0.312], [-4.614, -0.888, 0.312], [-6.152, 1.776, 0.312], [-1.538, -0.888, 0.312], [-3.076, 1.776, 0.312], [-4.614, 4.44, 0.312], [-6.152, -3.552, 2.199], [-1.538, 4.44, 2.199], [-4.614, -0.888, 2.199], [-6.152, 1.776, 2.199], [-1.538, -0.888, 2.199], [-3.076, 1.776, 2.199], [-4.614, 4.44, 2.199], [-1.538, 0.888, 2.83], [-3.076, 3.552, 2.83], [-6.152, -1.776, 2.83], [-1.538, 6.215, 2.83], [-3.076, -1.776, 2.83], [-4.614, 0.888, 2.83], [-6.152, 3.552, 2.83], [-1.535, 0.895, 4.728], [-3.081, 3.553, 4.723], [-6.148, -1.781, 4.728], [-1.535, 6.212, 4.723], [-3.073, -1.769, 4.723], [-4.614, 0.889, 4.728], [-6.158, 3.553, 4.728], [-6.151, -3.55, 5.371], [-1.537, 4.43, 5.338], [-4.612, -0.888, 5.347], [-6.154, 1.777, 5.348], [-1.528, -0.88, 5.339], [-3.075, 1.779, 5.348], [-4.623, 4.446, 5.338], [-6.152, 1.777, 7.24], [-3.076, 1.78, 7.24], [-4.611, -0.886, 7.24], [-1.521, -0.877, 7.223], [-4.629, 4.453, 7.222], [-1.538, 4.423, 7.221], [-6.151, -3.55, 7.286], [-3.062, -0.001, 7.846], [-6.16, -0.008, 7.844], [-4.616, 2.68, 7.844], [-3.074, 5.33, 7.796], [-4.616, -2.648, 7.911], [-1.547, 2.656, 7.91], [-7.675, 2.661, 7.912], [-6.176, -0.017, 9.731], [-3.045, -0.009, 9.734], [-4.616, 2.7, 9.73], [-4.614, -2.631, 9.841], [-7.657, 2.653, 9.843], [-1.562, 2.647, 9.841], [-3.072, 5.33, 9.659], [-4.569, 4.489, 10.376], [-1.516, -0.944, 10.376], [-1.595, 4.454, 10.371], [-4.611, -0.8, 10.404], [-6.073, 1.733, 10.407], [-3.151, 1.739, 10.407], [-6.15, -3.549, 10.613], [-3.085, 5.323, 12.767], [-1.994, 0.025, 12.764], [-4.144, -1.797, 12.785], [-6.672, -0.939, 12.765], [-2.525, 2.648, 12.796], [-7.187, 1.824, 12.795], [-5.175, 3.595, 12.771], [-4.616, 0.902, 12.821], [-6.152, -3.544, 13.184], [-2.56, -1.482, 15.029], [-3.59, 3.837, 15.032], [-1.535, 5.622, 15.034], [-5.644, 2.099, 15.035], [-5.155, -0.625, 15.029], [-3.039, 1.17, 15.038], [-1.043, 2.982, 15.157], [-0.524, 0.268, 15.154], [-4.58, -3.256, 15.154], [-6.141, -3.554, 17.359], [-3.067, 5.324, 17.318], [-4.602, 0.882, 17.305], [-2.568, 2.654, 17.311], [-4.094, -1.764, 17.308], [-7.156, 1.765, 17.309], [-2.041, -0.01, 17.36], [-5.109, 3.547, 17.355], [-6.653, -0.888, 17.359], [-1.523, 1.474, 19.582], [-4.598, 5.037, 19.581], [-6.134, 0.589, 19.573], [-3.586, -0.294, 19.576], [-6.656, 3.254, 19.586], [-2.047, 4.146, 19.576], [-5.635, -2.075, 19.588], [-2.553, 6.799, 19.578], [-4.099, 2.363, 19.571], [-2.562, 2.669, 21.81], [-4.094, -1.776, 21.842], [-7.173, 1.768, 21.835], [-2.049, -0.006, 21.822], [-5.129, 3.551, 21.83], [-6.651, -0.878, 21.824], [-6.152, -3.556, 21.824], [-3.066, 5.324, 21.842], [-4.613, 0.893, 21.831], [-0.991, 2.963, 24.015], [-2.53, -1.485, 24.096], [-5.653, 2.079, 24.099], [-3.082, 1.197, 24.041], [-4.627, -3.25, 24.088], [-1.513, 5.608, 24.118], [-0.522, 0.268, 24.061], [-3.618, 3.873, 24.061], [-5.068, -0.573, 24.1]]}}], "notes_on_the_results": {"notes": ["the search could add or remove atoms at the chemical potentials given, as if from a reservoir, and the interface energy includes what that gained; had the two crystals been their only source, with pure elements left over, the same cells would give 1.84 J/m², or less if those elements reacted in turn"]}, "run_times": ["structure search with the learned potential PET-MAD, 3 runs (188 to 241 atoms): 1,051 to 1,893 s each on 16 vCPUs (AMD EPYC).", "r²SCAN relaxation in our DFT code, 2 runs (188 to 196 atoms): 296 to 325 s each on 16 vCPUs (AMD EPYC, Intel Xeon).", "r²SCAN single point in our DFT code (188 atoms): 673 s on 16 vCPUs (AMD EPYC).", "r²SCAN single point in our DFT code (196 atoms): 108 s on 16 vCPUs (AMD EPYC)."]}